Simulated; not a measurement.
{"formula": "BiHfIrO6", "space_group": "P-31c", "property": "lattice thermal conductivity", "of": {"temperature_K": 300}, "method": {"name": "the phonons' Boltzmann equation with three-phonon, four-phonon and isotope scattering but none by electrons or spins, and wave-like tunnelling between branches, on forces from r²SCAN", "program": "The DFT code, phono3py 4.13 and FourPhonon 1.3, with our own scripts for the force constants", "known_error": "In our test on six metals, against the lattice's part in published calculations that have the electrons' scattering, three came within 15% and three were about 2 to 4 times too high, and four carbides and nitrides that we checked for their high values were 4 to 9 times too high."}, "notes": ["The crystal is taken as perfectly ordered, and any mixing of its elements on one kind of site, as in a solid solution, would usually lower the conductivity, and greatly if their masses differ widely.", "The conductivity is a mean over directions, for the perfect lattice as it is at 0 K, whether or not that survives to this temperature.", "The force constants were fitted to the forces in 78 randomly displaced supercells, without the long-range forces of Born charges, which need a gap.", "The forces are those of the ferromagnetic state that was calculated, at 0 K. Heat that the spins carry is left out, and so is their scattering of phonons. That scattering would lower the lattice's part, above all where the spins are disordered.", "In r²SCAN the crystal has no gap, or one of under 0.1 eV. Heat that electrons carry, which is most of a good metal's, is left out, and so is their scattering of phonons. In our test, InAs, InSb and black phosphorus, whose calculated gaps are under 0.1 eV, came within 13% of their measured conductivities. Cu, TiC and θ-TaN came within 15% of the lattice's part in published calculations that have that scattering, but W was 4 times as high. Al was about 2 to 3.5 times as high as published even without it. TiN, HfN, TaC and NbC, which were checked for their high values, were 4 to 9 times as high as published lattice parts.", "The strongest bonds set the cubic forces' share, which says little of a loosely held atom.", "The carriers' medians are weighted by the heat that each mode carries, and that of the free path needn't be the product of the other two. These medians follow whichever modes still carry the heat, so more scattering can raise them.", "Branches are counted from the lowest at each wavevector.", "The phonons' mesh has 405 wavevectors, and a listed mode's share of the heat is that of all its equivalent wavevectors together. The modes nearest Γ also stand for the longer waves that the mesh misses, so their shares, and those of the lowest frequencies, depend on the mesh.", "Tunnelling between branches is in the conductivity, and is left out of the shares of the heat and of the medians.", "The heat capacity and the diffusivity too are the vibrations' alone.", "The supercells' electrons are smeared by 0.2 eV, which weakens any anomaly that comes from the Fermi surface.", "Wavevectors q are in the reciprocal axes of the conventional cell.", "The vibrations are calculated without spin–orbit coupling, which can shift them with such heavy atoms.", "The remaining notes are on the crystal's structure and ground state.", "Without a U, r²SCAN can turn an insulating oxide or halide with moments into a metal.", "The magnetic orders were compared without spin–orbit coupling, which is strong on Ir, and can change which is lowest.", "r²SCAN can give a metal moments that are too large, or that the real one lacks, and can choose the wrong order."], "caution": "Some of these results are doubtful; see the notes after them.", "structure": {"cell": {"a": 5.308, "c": 9.919}, "sites": [["Bi", "2b", 0, 0, 0], ["Hf", "2c", "1/3", "2/3", 0.25], ["Ir", "2d", "2/3", "1/3", 0.25], ["O", "12i", 0.0154, 0.3686, 0.639]], "relaxed_in": "r²SCAN", "starting_structure": "a calculated one from the Alexandria database"}, "values": {"conductivity_W_per_m_K": 2.2, "conductivity_by_axis_W_per_m_K": {"a": 2.2, "b": 2.2, "c": 2.3}, "isotopically_pure_conductivity_W_per_m_K": 2.2, "conductivity_in_100_nm_grains_W_per_m_K": 1.8, "conductivity_by_axis_within_one_100_nm_grain_W_per_m_K": {"a": 1.8, "b": 1.8, "c": 1.9}, "frequency_below_which_heat_is_carried_in_100_nm_grains_cm-1": {"50%": 49, "90%": 279}, "percent_of_heat_by_the_lowest_three_branches_in_100_nm_grains": 60, "lattice_thermal_diffusivity_mm2_per_s": 0.9, "isochoric_heat_capacity_MJ_per_m3_K": 2.47, "heat_carriers": {"median_free_path_nm": 14, "median_speed_km_per_s": 2.0, "median_lifetime_ps": 6.9, "percent_of_heat_capacity_that_carries_half_the_heat": 1.1}, "frequency_below_which_heat_is_carried_cm-1": {"50%": 45, "90%": 249}, "percent_of_heat_by_frequency_cm-1": {"0 to 50": 59, "50 to 100": 24, "100 to 150": 3, "150 to 200": 1, "200 to 250": 4, "250 to 300": 3, "300 to 350": 1, "350 to 400": 0, "400 to 450": 2, "over 450": 4}, "percent_of_heat_by_branch": {"1": 27, "2": 22, "3": 19, "4": 5, "5": 3, "6": 2, "7 to 54": 22}, "modes_that_carry_the_most_heat": [{"branch": 1, "at": "q = (1/9, 0, 1/5)", "equivalent_wavevectors": 12, "frequency_cm-1": 22, "speed_km_per_s": 2.1, "lifetime_ps": 39, "percent_of_heat": 7.2}, {"branch": 3, "at": "q = (1/9, 0, 0)", "equivalent_wavevectors": 6, "frequency_cm-1": 39, "speed_km_per_s": 4.4, "lifetime_ps": 11, "percent_of_heat": 5.2}, {"branch": 2, "at": "q = (1/9, 0, 1/5)", "equivalent_wavevectors": 12, "frequency_cm-1": 27, "speed_km_per_s": 2.5, "lifetime_ps": 17, "percent_of_heat": 4.5}, {"branch": 1, "at": "q = (1/9, 0, 0)", "equivalent_wavevectors": 6, "frequency_cm-1": 19, "speed_km_per_s": 2.1, "lifetime_ps": 33, "percent_of_heat": 3.8}, {"branch": 1, "at": "q = (1/9, 0, 2/5)", "equivalent_wavevectors": 12, "frequency_cm-1": 31, "speed_km_per_s": 2.0, "lifetime_ps": 26, "percent_of_heat": 3.6}, {"branch": 3, "at": "q = (1/9, 0, 1/5)", "equivalent_wavevectors": 12, "frequency_cm-1": 47, "speed_km_per_s": 3.7, "lifetime_ps": 5.7, "percent_of_heat": 3.2}, {"branch": 2, "at": "q = (1/9, 0, 0)", "equivalent_wavevectors": 6, "frequency_cm-1": 23, "speed_km_per_s": 2.7, "lifetime_ps": 15, "percent_of_heat": 2.9}, {"branch": 2, "at": "q = (1/9, 1/9, 0)", "equivalent_wavevectors": 6, "frequency_cm-1": 35, "speed_km_per_s": 2.2, "lifetime_ps": 24, "percent_of_heat": 2.3}], "heat_capacity_weighted_anharmonic_linewidth_percent_of_frequency": 2.8, "cubic_forces_at_classical_thermal_displacements_percent_of_harmonic": 16, "four_phonon_percent_of_heat_carrying_phonons_scattering": 10, "tunnelling_percent_of_conductivity": 16}, "ground_state": {"method": "r²SCAN", "program": "dft", "energy_above_hull_meV_per_atom": 107, "magnetic_order": "ferromagnetic"}, "notes_on_the_results": {"notes": ["The conductivity would be 11% higher without four-phonon scattering, and 1% higher in the relaxation-time approximation.", "Our own correction for the longest sound waves, which phono3py's mesh samples poorly, gives 11% of the conductivity.", "The grains' walls are taken to scatter every phonon. The conductivity in grains includes 0.36 W/(m K) of tunnelling, which was calculated again with the walls' scattering added to the modes' widths. The values by axis within one grain include tunnelling.", "Tunnelling isn't calculated again for the mean values without four-phonon scattering and with one isotope of each element, but is held at 0.36 W/(m K).", "By the fitted force constants, the lowest optical mode at Γ is 77 cm⁻¹, moving the atoms mostly perpendicular to c, with 49% of its kinetic energy on Hf, 36% on Ir and 15% on O; and the lowest mode of the waves that double the cell, at M, is 30 cm⁻¹, with 46% of its kinetic energy on Hf, 40% on Bi and 10% on O. Under 40 cm⁻¹ the fit can be off by tens of cm⁻¹, and can hide a weak instability. A mode can be low because its atoms are heavy, so these shares needn't show which atom is held most loosely. But a separate calculation by frozen waves gave 23i cm⁻¹ for the lowest optical mode at Γ. So at least one of the two calculations is off there, and the conductivity may be too.", "The fitted force constants give no imaginary phonon.", "Its harmonic spectrum, by frozen waves, has a mode of 23i cm⁻¹ at Γ, so the crystal may distort at 0 K, and all of this is for the undistorted structure. r²SCAN can invent an imaginary mode in a magnetic metal: in our test it gave a stable ferromagnet (hcp Co) a large one, in two programs. In those waves only one wavevector has an imaginary mode, as in that test, so it may well be invented, and the same error may be in the other modes.", "The remaining notes are on the crystal's structure and ground state.", "The Ir ions lie on a symmetry axis and, by a rough count from the net moment, may have their d level partly filled. Uniform strains that split it led to no clearly lower state, but no run started from a Jahn–Teller distortion that alternates from ion to ion. So r²SCAN could have missed a gap that needs such a distortion, or an order of the orbitals or charges.", "Spin–orbit coupling takes the ground state's density of states at the Fermi level from 0.27 to 0.21 per eV per atom."]}, "run_times": {"this_property": ["Drawing of randomly displaced supercells: 2 s on 4 vCPUs (Intel Xeon).", "r²SCAN single point, 82 runs (spin-polarised): from 48 s (54 atoms, 3×3×3 k-mesh) to 3.8 min (90 atoms, 36 k-points) on 16 vCPUs, summing to 2.5 h.", "phono3py and FourPhonon, phonon Boltzmann transport with three-phonon scattering and randomly sampled four-phonon processes, after a fit of force constants to given forces (18 atoms, 405 three-phonon q-points): 4.3 min on 16 vCPUs (Intel Xeon).", "Together these used 41 vCPU-hours."]}}